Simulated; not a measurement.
{"formula": "La2Rh6SnB", "space_group": "R-3m", "property": "orbital make-up of the electronic states", "method": {"name": "r²SCAN, with Löwdin's projections of the states", "program": "our DFT code", "known_error": "In our tests on 61 crystals, our DFT code and VASP agreed within 0.05 eV on a centre and 1 point on a share nine times in ten, but another choice of orbitals often changes a share by 10 to 60% of itself, and typically moves a centre by 0.1 eV, or by 0.3 for an early metal's d and 0.7 for a metal's p."}, "notes": ["Our DFT code projects the states on free atoms' orbitals, made orthogonal by Löwdin's method, and our own script averages over energy, so counts and shares are approximate.", "A shell's centre is the mean energy of the middle 80% of its filled states, over all its element's atoms, and its marks are the means around their 10% and 90% points. Its count includes its share of the bonds, so a formally empty shell has one too.", "Energies are from the Fermi level, and states are counted down to −12 eV, or −17 for La 5d, Sn 5s, Sn 5p and B 2p. A shell may have gaps between its marks, so its centre is a mean and needn't be a level. Weight in a distant band can pull a mark far out, and the centre too.", "Densities of states are of both spins, and are converged to about 5%, except beside narrow peaks and in dips. Those at the Fermi level are averaged over about 0.1 eV, so beside a steep edge they take in its tail.", "The rest of the states lies in shells that aren't named, such as most elements' outer s, or in no orbital, as between the atoms. Most metals' empty p shells aren't projected on, so their neighbours' counts and shares take in part of that weight.", "The d shell of La is wide enough to take in part of the neighbours' states, so its weight in the filled states and at the Fermi level can be too high.", "The f shell of La is empty in the free atom, so its count is mixed in from other states, and its weight in the filled states and at the Fermi level depends much on the projection.", "These states are calculated without spin–orbit coupling, which would split Sn 5p."], "structure": {"cell": {"a": 5.768, "c": 19.259}, "sites": [["La", "6c", 0, 0, 0.266], ["Rh", "18h", 0.1589, 0.8411, 0.1097], ["Sn", "3a", 0, 0, 0], ["B", "3b", 0, 0, 0.5]], "relaxed_in": "r²SCAN", "starting_structure": "a calculated one from the Alexandria database"}, "values": {"filled_shells": {"La 5d": {"electrons_per_atom": 2.0, "centre_eV": -2.45, "lower_mark_eV": -4.9, "upper_mark_eV": -0.8}, "La 4f": {"electrons_per_atom": 0.2, "centre_eV": -1.61, "lower_mark_eV": -3.6, "upper_mark_eV": -0.4}, "Rh 4d": {"electrons_per_atom": 8.3, "centre_eV": -2.21, "lower_mark_eV": -4.4, "upper_mark_eV": -0.6}, "Sn 5s": {"electrons_per_atom": 1.3, "centre_eV": -8.06, "lower_mark_eV": -9.1, "upper_mark_eV": -4.6}, "Sn 5p": {"electrons_per_atom": 2.7, "centre_eV": -3.01, "lower_mark_eV": -5.3, "upper_mark_eV": -1.0}, "B 2p": {"electrons_per_atom": 2.3, "centre_eV": -4.56, "lower_mark_eV": -5.7, "upper_mark_eV": -1.5}}, "states_at_the_fermi_level_per_eV_per_atom": 0.63, "mean_states_per_eV_per_atom_in_ranges_from_the_fermi_level": {"−1.5 to 0 eV": 1.31, "−0.3 to 0 eV": 0.65, "0 to 0.3 eV": 0.56, "0 to 1.5 eV": 0.47}, "shares_at_the_fermi_level_percent": {"Rh 4d": 76, "La 5d": 6, "Sn 5p": 4, "B 2p": 4, "La 4f": 1, "the rest": 8}, "states_at_the_fermi_level_per_eV_per_atom_of_its_element": {"La 5d": 0.2, "La 4f": 0.047, "Rh 4d": 0.8, "Sn 5s": 0.018, "Sn 5p": 0.25, "B 2p": 0.24}}, "ground_state": {"method": "r²SCAN", "program": "our DFT code", "energy_above_hull_meV_per_atom": 78, "magnetic_order": "none"}, "notes_on_the_results": {"notes": ["Within 1.5 eV of the Fermi level the density of states, per eV and atom and averaged over about 0.1 eV, is highest (1.80) at −1.25 eV. Within 1.5 eV of the Fermi level it is lowest (0.26) at +0.85 eV."]}, "run_times": {"this_property": ["Our DFT code, r²SCAN single point with density of states (10 atoms, 8×8×8 k-mesh, 14×14×14 k-mesh for the density of states): 19 s on 16 vCPUs (AMD EPYC)."]}}